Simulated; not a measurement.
{"material": "AlP₀.₁₈₇₅Sb₀.₈₁₂₅/Hg₀.₀₆₂₅Mg₀.₉₃₇₅Se on InAs(110)", "family": "junctions between semiconductors of different families", "design": {"substrate": "InAs", "face": "110", "first": "AlP0.1875Sb0.8125", "second": "Hg0.0625Mg0.9375Se"}, "junction": "AlP₀.₁₈₇₅Sb₀.₈₁₂₅/Hg₀.₀₆₂₅Mg₀.₉₃₇₅Se on InAs(110)", "substrate": "InAs", "face": "110", "method": "VASP. Each layer is strained to the substrate's lattice and relaxed in r²SCAN+rVV10. Its band edges are HSE06's, plus the shift that spin–orbit coupling gives the valence edge in r²SCAN. A superlattice of the two, relaxed in r²SCAN, lines them up. An alloy's conduction edge is the centre of its lowest unfolded valley. Its valence edge comes from the centre of its cell's three top levels, split again by the standard three-band formula, with its parents' calculated splitting under this strain and the cell's own strength of spin–orbit coupling.", "check_against_measurements": {"summary": "Against 14 measured junctions between families, the barrier for holes missed by 0.38 eV on average and by up to 0.75. Ten have germanium or its tin alloy as one side, six of them from one laboratory, and all ten steps came out too large in size. Only two join a III–V to a II–VI, and both came out about 0.2 eV too small. The other two, with silicon and copper chloride, came out 0.6 eV too small, and silicon-rich layers were left out of these rules after that was seen. Ten were measured on (001), where the offset depends on the interface's make-up, and all were calculated on (110). Barriers for electrons missed by 0.34 on average, their changes were no better than predicting none, and the gaps weren't scored.", "properties": {"barrier for holes": {"bar": "missed, with values 0.38 eV off on average against a bar of 0.34, though its error in a change is 0.17 where predicting no change has 0.49", "least_change_taken_as_resolved": "0.65 eV"}}, "failed": {"barrier for electrons": "an error in a change of 0.34 eV, against a bar of 0.17 and 0.33 for predicting no change"}}, "limits": "The atoms are at rest and the interfaces abrupt. Each layer is taken as coherent and uniform, whether or not it could be grown so. This method's gaps are mostly too small, by up to about 0.3 eV in cubic III–V compounds, 0.5 in cubic II–VI ones and 0.9 in ZnO, so it can close a narrow gap that is really open. Real interfaces between families mix and dope each other, which is left out. Against the centre of the top levels in cells of 256 atoms, in r²SCAN without spin–orbit coupling, an alloy's valence edge was mostly within 0.04 eV, but up to 0.12 too low in alloys of very unlike anions, whose highest, partly localised level lay up to 0.18 above it. The small cell also mixes the valleys, so the conduction edge can lie 0.3 eV above the cell's lowest level, and is then uncertain by about 0.1.", "definition": "A barrier is the step in energy that a carrier meets in passing from the first layer into the second, as the mean of the superlattice's two interfaces. For electrons it is the second layer's conduction edge less the first's, and for holes the first layer's valence edge less the second's.", "barriers_eV": {"HSE06": {"electrons": -0.538, "holes": 1.776}, "HSE06 with spin–orbit coupling": {"electrons": -0.538, "holes": 1.865}}, "alignment_as_calculated": "of type II, with electrons in the second layer and holes in the first, whose edges lie 0.87 eV apart, though its smaller barrier is near enough to zero for the method's error to change the type", "first_layer": {"material": "AlP0.1875Sb0.8125", "cell": "one special quasirandom structure of 32 atoms", "unstrained_a_by_Vegards_law_A": 6.033, "mean_strain_in_plane_percent": 0.88, "strain_along_growth_axis_percent": -0.6, "mean_tensile_stress_in_plane_GPa": 1.3, "mean_bond_lengths_A": {"Al–P": 2.443, "Al–Sb": 2.668}, "band_gap_eV": {"HSE06": 1.553, "HSE06 with spin–orbit coupling": 1.407}, "HSE06_valleys_above_conduction_edge_eV": {"X": [0.05, 0.02, 0.0], "Δ": [0.08, 0.05, 0.05], "L": [0.27, 0.27, 0.41, 0.4], "Γ": [0.53]}, "splitting_of_top_two_valence_bands_from_its_parents_under_this_strain_eV": 0.073, "small_cells_own_highest_level_above_the_valence_edge_eV": 0.037, "structure_before_relaxing": {"cell_A": [[8.607, 0.0, 0.0], [0.0, 12.172, 0.0], [0.0, 0.0, 8.487]], "symbols": ["Al", "P", "Al", "P", "Al", "Sb", "Al", "Sb", "Al", "P", "Al", "Sb", "Al", "Sb", "Al", "Sb", "Al", "Sb", "Al", "Sb", "Al", "Sb", "Al", "Sb", "Al", "Sb", "Al", "Sb", "Al", "Sb", "Al", "Sb"], "positions_A": [[0.0, 0.0, 1.061], [0.0, 1.522, 3.183], [2.152, 3.043, 3.183], [2.152, 4.564, 1.061], [0.0, 0.0, 5.305], [0.0, 1.522, 7.426], [2.152, 3.043, 7.426], [2.152, 4.564, 5.305], [0.0, 6.086, 1.061], [0.0, 7.608, 3.183], [2.152, 9.129, 3.183], [2.152, 10.65, 1.061], [0.0, 6.086, 5.305], [0.0, 7.608, 7.426], [2.152, 9.129, 7.426], [2.152, 10.65, 5.305], [4.303, 0.0, 1.061], [4.303, 1.522, 3.183], [6.455, 3.043, 3.183], [6.455, 4.564, 1.061], [4.303, 0.0, 5.305], [4.303, 1.522, 7.426], [6.455, 3.043, 7.426], [6.455, 4.564, 5.305], [4.303, 6.086, 1.061], [4.303, 7.608, 3.183], [6.455, 9.129, 3.183], [6.455, 10.65, 1.061], [4.303, 6.086, 5.305], [4.303, 7.608, 7.426], [6.455, 9.129, 7.426], [6.455, 10.65, 5.305]]}, "structure_after_relaxing": {"cell_A": [[8.607, 0.0, 0.0], [0.0, 12.172, 0.0], [0.0, 0.0, 8.481]], "symbols": ["Al", "P", "Al", "P", "Al", "Sb", "Al", "Sb", "Al", "P", "Al", "Sb", "Al", "Sb", "Al", "Sb", "Al", "Sb", "Al", "Sb", "Al", "Sb", "Al", "Sb", "Al", "Sb", "Al", "Sb", "Al", "Sb", "Al", "Sb"], "positions_A": [[0.005, 0.129, 1.211], [0.037, 1.578, 3.149], [2.01, 3.048, 3.049], [2.082, 4.568, 1.131], [0.028, 0.159, 5.137], [0.028, 1.56, 7.439], [2.11, 3.204, 7.59], [2.099, 4.562, 5.267], [0.133, 6.069, 1.2], [0.031, 7.559, 3.141], [1.998, 8.988, 3.175], [2.097, 10.657, 1.116], [0.014, 6.202, 5.142], [0.023, 7.56, 7.443], [2.121, 9.159, 7.418], [2.097, 10.658, 5.238], [4.306, -0.044, 1.093], [4.283, 1.584, 3.158], [6.615, 2.915, 3.165], [6.489, 4.583, 1.113], [4.284, -0.008, 5.269], [4.266, 1.57, 7.447], [6.478, 3.075, 7.426], [6.515, 4.571, 5.241], [4.133, 5.914, 1.103], [4.284, 7.586, 3.152], [6.62, 8.958, 3.152], [6.518, 10.657, 1.115], [4.3, 6.039, 5.276], [4.277, 7.569, 7.459], [6.486, 9.123, 7.44], [6.515, 10.656, 5.241]]}}, "second_layer": {"material": "Hg0.0625Mg0.9375Se", "cell": "one special quasirandom structure of 32 atoms", "unstrained_a_by_Vegards_law_A": 5.948, "mean_strain_in_plane_percent": 2.32, "strain_along_growth_axis_percent": -1.94, "mean_tensile_stress_in_plane_GPa": 1.9, "mean_bond_lengths_A": {"Hg–Se": 2.691, "Mg–Se": 2.594}, "band_gap_eV": {"HSE06": 2.791, "HSE06 with spin–orbit coupling": 2.733}, "HSE06_valleys_above_conduction_edge_eV": {"Γ": [0.0], "X": [1.2, 1.2, 1.21], "Δ": [1.38, 1.37, 1.37], "L": [1.74, 1.74, 1.92, 1.92]}, "splitting_of_top_two_valence_bands_from_its_parents_under_this_strain_eV": 0.184, "small_cells_own_highest_level_above_the_valence_edge_eV": 0.024, "structure_before_relaxing": {"cell_A": [[8.607, 0.0, 0.0], [0.0, 12.172, 0.0], [0.0, 0.0, 8.297]], "symbols": ["Hg", "Se", "Mg", "Se", "Mg", "Se", "Mg", "Se", "Mg", "Se", "Mg", "Se", "Mg", "Se", "Mg", "Se", "Mg", "Se", "Mg", "Se", "Mg", "Se", "Mg", "Se", "Mg", "Se", "Mg", "Se", "Mg", "Se", "Mg", "Se"], "positions_A": [[0.0, 0.0, 1.037], [0.0, 1.522, 3.111], [2.152, 3.043, 3.111], [2.152, 4.564, 1.037], [0.0, 0.0, 5.185], [0.0, 1.522, 7.26], [2.152, 3.043, 7.26], [2.152, 4.564, 5.185], [0.0, 6.086, 1.037], [0.0, 7.608, 3.111], [2.152, 9.129, 3.111], [2.152, 10.65, 1.037], [0.0, 6.086, 5.185], [0.0, 7.608, 7.26], [2.152, 9.129, 7.26], [2.152, 10.65, 5.185], [4.303, 0.0, 1.037], [4.303, 1.522, 3.111], [6.455, 3.043, 3.111], [6.455, 4.564, 1.037], [4.303, 0.0, 5.185], [4.303, 1.522, 7.26], [6.455, 3.043, 7.26], [6.455, 4.564, 5.185], [4.303, 6.086, 1.037], [4.303, 7.608, 3.111], [6.455, 9.129, 3.111], [6.455, 10.65, 1.037], [4.303, 6.086, 5.185], [4.303, 7.608, 7.26], [6.455, 9.129, 7.26], [6.455, 10.65, 5.185]]}, "structure_after_relaxing": {"cell_A": [[8.607, 0.0, 0.0], [0.0, 12.172, 0.0], [0.0, 0.0, 8.249]], "symbols": ["Hg", "Se", "Mg", "Se", "Mg", "Se", "Mg", "Se", "Mg", "Se", "Mg", "Se", "Mg", "Se", "Mg", "Se", "Mg", "Se", "Mg", "Se", "Mg", "Se", "Mg", "Se", "Mg", "Se", "Mg", "Se", "Mg", "Se", "Mg", "Se"], "positions_A": [[-0.0, -0.028, 1.031], [-0.002, 1.599, 3.168], [2.174, 3.027, 3.094], [2.155, 4.589, 1.031], [0.0, -0.048, 5.155], [0.002, 1.599, 7.143], [2.178, 3.027, 7.217], [2.158, 4.596, 5.155], [-0.0, 6.073, 1.031], [0.003, 7.633, 3.094], [2.163, 9.094, 3.105], [2.223, 10.617, 1.031], [-0.0, 6.072, 5.155], [-0.003, 7.632, 7.217], [2.154, 9.094, 7.206], [2.158, 10.67, 5.155], [4.303, -0.007, 1.032], [4.302, 1.538, 3.094], [6.429, 3.027, 3.094], [6.452, 4.589, 1.031], [4.303, -0.014, 5.156], [4.305, 1.539, 7.218], [6.433, 3.027, 7.216], [6.449, 4.596, 5.155], [4.303, 6.074, 1.03], [4.307, 7.622, 3.096], [6.453, 9.095, 3.106], [6.383, 10.618, 1.032], [4.303, 6.073, 5.154], [4.3, 7.622, 7.213], [6.444, 9.094, 7.207], [6.449, 10.67, 5.156]]}}, "superlattice_before_relaxing": {"cell_A": [[8.607, 0.0, 0.0], [0.0, 12.172, 0.0], [0.0, 0.0, 33.46]], "symbols": ["Al", "P", "Al", "P", "Al", "Sb", "Al", "Sb", "Al", "P", "Al", "Sb", "Al", "Sb", "Al", "Sb", "Al", "Sb", "Al", "Sb", "Al", "Sb", "Al", "Sb", "Al", "Sb", "Al", "Sb", "Al", "Sb", "Al", "Sb", "Al", "P", "Al", "P", "Al", "Sb", "Al", "Sb", "Al", "P", "Al", "Sb", "Al", "Sb", "Al", "Sb", "Al", "Sb", "Al", "Sb", "Al", "Sb", "Al", "Sb", "Al", "Sb", "Al", "Sb", "Al", "Sb", "Al", "Sb", "Hg", "Se", "Mg", "Se", "Mg", "Se", "Mg", "Se", "Mg", "Se", "Mg", "Se", "Mg", "Se", "Mg", "Se", "Mg", "Se", "Mg", "Se", "Mg", "Se", "Mg", "Se", "Mg", "Se", "Mg", "Se", "Mg", "Se", "Mg", "Se", "Hg", "Se", "Mg", "Se", "Mg", "Se", "Mg", "Se", "Mg", "Se", "Mg", "Se", "Mg", "Se", "Mg", "Se", "Mg", "Se", "Mg", "Se", "Mg", "Se", "Mg", "Se", "Mg", "Se", "Mg", "Se", "Mg", "Se", "Mg", "Se"], "positions_A": [[0.005, 0.129, 1.211], [0.037, 1.578, 3.149], [2.01, 3.048, 3.049], [2.082, 4.568, 1.131], [0.028, 0.159, 5.137], [0.028, 1.56, 7.439], [2.11, 3.204, 7.59], [2.099, 4.562, 5.267], [0.133, 6.069, 1.2], [0.031, 7.559, 3.141], [1.998, 8.988, 3.175], [2.097, 10.657, 1.116], [0.014, 6.202, 5.142], [0.023, 7.56, 7.443], [2.121, 9.159, 7.418], [2.097, 10.658, 5.238], [4.306, 12.128, 1.093], [4.283, 1.584, 3.158], [6.615, 2.915, 3.165], [6.489, 4.583, 1.113], [4.284, 12.164, 5.269], [4.266, 1.57, 7.447], [6.478, 3.075, 7.426], [6.515, 4.571, 5.241], [4.133, 5.914, 1.103], [4.284, 7.586, 3.152], [6.62, 8.958, 3.152], [6.518, 10.657, 1.115], [4.3, 6.039, 5.276], [4.277, 7.569, 7.459], [6.486, 9.123, 7.44], [6.515, 10.656, 5.241], [0.005, 0.129, 9.692], [0.037, 1.578, 11.63], [2.01, 3.048, 11.53], [2.082, 4.568, 9.612], [0.028, 0.159, 13.618], [0.028, 1.56, 15.92], [2.11, 3.204, 16.071], [2.099, 4.562, 13.748], [0.133, 6.069, 9.681], [0.031, 7.559, 11.622], [1.998, 8.988, 11.656], [2.097, 10.657, 9.597], [0.014, 6.202, 13.624], [0.023, 7.56, 15.924], [2.121, 9.159, 15.899], [2.097, 10.658, 13.719], [4.306, 12.128, 9.574], [4.283, 1.584, 11.639], [6.615, 2.915, 11.646], [6.489, 4.583, 9.594], [4.284, 12.164, 13.75], [4.266, 1.57, 15.928], [6.478, 3.075, 15.907], [6.515, 4.571, 13.722], [4.133, 5.914, 9.584], [4.284, 7.586, 11.633], [6.62, 8.958, 11.633], [6.518, 10.657, 9.596], [4.3, 6.039, 13.757], [4.277, 7.569, 15.94], [6.486, 9.123, 15.922], [6.515, 10.656, 13.722], [8.607, 12.144, 17.993], [8.605, 1.599, 20.13], [2.174, 3.027, 20.057], [2.155, 4.589, 17.993], [0.0, 12.124, 22.117], [0.002, 1.599, 24.105], [2.178, 3.027, 24.179], [2.158, 4.596, 22.118], [8.607, 6.073, 17.993], [0.003, 7.633, 20.056], [2.163, 9.094, 20.067], [2.223, 10.617, 17.993], [8.607, 6.072, 22.117], [8.603, 7.632, 24.179], [2.154, 9.094, 24.168], [2.158, 10.67, 22.118], [4.303, 12.165, 17.994], [4.302, 1.538, 20.056], [6.429, 3.027, 20.056], [6.452, 4.589, 17.993], [4.303, 12.158, 22.118], [4.305, 1.539, 24.18], [6.433, 3.027, 24.178], [6.449, 4.596, 22.117], [4.303, 6.074, 17.992], [4.307, 7.622, 20.058], [6.453, 9.095, 20.068], [6.383, 10.618, 17.994], [4.303, 6.073, 22.117], [4.3, 7.622, 24.176], [6.444, 9.094, 24.169], [6.449, 10.67, 22.119], [8.607, 12.144, 26.242], [8.605, 1.599, 28.379], [2.174, 3.027, 28.305], [2.155, 4.589, 26.242], [0.0, 12.124, 30.366], [0.002, 1.599, 32.354], [2.178, 3.027, 32.428], [2.158, 4.596, 30.366], [8.607, 6.073, 26.242], [0.003, 7.633, 28.305], [2.163, 9.094, 28.315], [2.223, 10.617, 26.242], [8.607, 6.072, 30.366], [8.603, 7.632, 32.428], [2.154, 9.094, 32.417], [2.158, 10.67, 30.366], [4.303, 12.165, 26.242], [4.302, 1.538, 28.305], [6.429, 3.027, 28.305], [6.452, 4.589, 26.242], [4.303, 12.158, 30.367], [4.305, 1.539, 32.429], [6.433, 3.027, 32.427], [6.449, 4.596, 30.366], [4.303, 6.074, 26.241], [4.307, 7.622, 28.307], [6.453, 9.095, 28.317], [6.383, 10.618, 26.243], [4.303, 6.073, 30.365], [4.3, 7.622, 32.424], [6.444, 9.094, 32.418], [6.449, 10.67, 30.367]]}, "superlattice_after_relaxing": {"cell_A": [[8.607, 0.0, 0.0], [0.0, 12.172, 0.0], [0.0, 0.0, 33.46]], "symbols": ["Al", "P", "Al", "P", "Al", "Sb", "Al", "Sb", "Al", "P", "Al", "Sb", "Al", "Sb", "Al", "Sb", "Al", "Sb", "Al", "Sb", "Al", "Sb", "Al", "Sb", "Al", "Sb", "Al", "Sb", "Al", "Sb", "Al", "Sb", "Al", "P", "Al", "P", "Al", "Sb", "Al", "Sb", "Al", "P", "Al", "Sb", "Al", "Sb", "Al", "Sb", "Al", "Sb", "Al", "Sb", "Al", "Sb", "Al", "Sb", "Al", "Sb", "Al", "Sb", "Al", "Sb", "Al", "Sb", "Hg", "Se", "Mg", "Se", "Mg", "Se", "Mg", "Se", "Mg", "Se", "Mg", "Se", "Mg", "Se", "Mg", "Se", "Mg", "Se", "Mg", "Se", "Mg", "Se", "Mg", "Se", "Mg", "Se", "Mg", "Se", "Mg", "Se", "Mg", "Se", "Hg", "Se", "Mg", "Se", "Mg", "Se", "Mg", "Se", "Mg", "Se", "Mg", "Se", "Mg", "Se", "Mg", "Se", "Mg", "Se", "Mg", "Se", "Mg", "Se", "Mg", "Se", "Mg", "Se", "Mg", "Se", "Mg", "Se", "Mg", "Se"], "positions_A": [[0.006, 0.256, 1.195], [0.035, 1.753, 3.094], [2.006, 3.24, 3.042], [2.073, 4.74, 1.147], [0.025, 0.33, 5.082], [0.028, 1.74, 7.377], [2.113, 3.379, 7.555], [2.102, 4.746, 5.251], [0.117, 6.187, 1.21], [0.023, 7.748, 3.09], [1.993, 9.186, 3.131], [2.078, 10.783, 1.022], [0.009, 6.38, 5.091], [0.021, 7.741, 7.395], [2.122, 9.336, 7.406], [2.094, 10.828, 5.218], [4.299, 12.225, 1.049], [4.279, 1.754, 3.068], [6.612, 3.101, 3.131], [6.495, 4.693, 1.036], [4.279, 12.339, 5.197], [4.265, 1.74, 7.387], [6.474, 3.252, 7.409], [6.511, 4.743, 5.219], [4.143, 6.015, 1.104], [4.288, 7.78, 3.074], [6.621, 9.169, 3.112], [6.529, 10.791, 1.021], [4.302, 6.225, 5.205], [4.279, 7.745, 7.4], [6.482, 9.302, 7.418], [6.51, 10.833, 5.22], [0.004, 0.303, 9.619], [0.038, 1.762, 11.544], [2.013, 3.235, 11.478], [2.085, 4.749, 9.565], [0.019, 0.306, 13.48], [-0.005, 1.77, 15.708], [2.203, 3.207, 15.874], [2.102, 4.755, 13.692], [0.135, 6.248, 9.631], [0.037, 7.732, 11.577], [1.999, 9.169, 11.675], [2.098, 10.83, 9.596], [0.01, 6.414, 13.595], [-0.001, 7.732, 15.892], [2.145, 9.265, 15.945], [2.099, 10.827, 13.773], [4.306, 12.306, 9.523], [4.281, 1.762, 11.591], [6.613, 3.096, 11.646], [6.488, 4.759, 9.585], [4.297, 12.327, 13.688], [4.313, 1.615, 15.922], [6.41, 3.229, 15.924], [6.517, 4.755, 13.748], [4.133, 6.096, 9.53], [4.283, 7.759, 11.583], [6.623, 9.123, 11.621], [6.515, 10.83, 9.582], [4.307, 6.237, 13.721], [4.312, 7.736, 15.906], [6.471, 9.283, 15.916], [6.516, 10.824, 13.713], [8.608, 12.206, 17.756], [8.612, 1.412, 20.168], [2.153, 2.825, 20.092], [2.165, 4.444, 18.014], [0.002, 11.959, 22.149], [0.002, 1.417, 24.16], [2.162, 2.862, 24.213], [2.159, 4.415, 22.142], [8.609, 5.934, 18.023], [0.002, 7.434, 20.127], [2.146, 8.9, 20.091], [2.189, 10.499, 18.053], [8.609, 5.874, 22.181], [8.608, 7.442, 24.237], [2.152, 8.911, 24.179], [2.152, 10.486, 22.135], [4.306, 12.015, 18.079], [4.303, 1.371, 20.156], [6.459, 2.813, 20.11], [6.449, 4.444, 18.057], [4.303, 11.96, 22.189], [4.303, 1.373, 24.233], [6.445, 2.856, 24.192], [6.45, 4.419, 22.137], [4.308, 5.971, 18.06], [4.305, 7.453, 20.16], [6.464, 8.902, 20.085], [6.423, 10.5, 18.038], [4.304, 5.879, 22.189], [4.302, 7.44, 24.237], [6.455, 8.913, 24.185], [6.457, 10.486, 22.134], [8.608, 11.976, 26.314], [8.601, 1.412, 28.482], [2.16, 2.848, 28.367], [2.15, 4.403, 26.297], [0.006, 11.955, 30.495], [0.042, 1.49, 32.512], [2.141, 3.084, 32.634], [2.156, 4.417, 30.419], [8.608, 5.886, 26.305], [-0.003, 7.441, 28.381], [2.15, 8.908, 28.308], [2.224, 10.439, 26.249], [8.61, 5.855, 30.433], [8.645, 7.437, 32.517], [2.144, 8.972, 32.386], [2.153, 10.503, 30.32], [4.301, 11.994, 26.291], [4.305, 1.369, 28.358], [6.444, 2.849, 28.294], [6.456, 4.414, 26.249], [4.295, 11.971, 30.413], [4.256, 1.447, 32.451], [6.454, 2.898, 32.392], [6.447, 4.426, 30.319], [4.302, 5.884, 26.297], [4.304, 7.443, 28.361], [6.454, 8.92, 28.329], [6.381, 10.44, 26.26], [4.296, 5.867, 30.398], [4.258, 7.409, 32.486], [6.458, 8.915, 32.436], [6.45, 10.489, 30.372]]}, "run_times": ["r²SCAN+rVV10 relaxation of a strained layer in VASP, 2 runs (32 atoms): 696 to 3,366 s each on 16 vCPUs (AMD EPYC).", "r²SCAN and HSE06 levels of a strained layer in VASP, 2 runs (32 atoms): 426 to 921 s each on 16 vCPUs (AMD EPYC).", "r²SCAN levels of a strained layer, without and with spin–orbit coupling, in VASP, 2 runs (32 atoms): 548 to 861 s each on 16 vCPUs (AMD EPYC).", "r²SCAN relaxation of the superlattice in VASP (128 atoms): 2,461 s on 60 vCPUs (Intel Xeon)."]}